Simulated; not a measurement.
{"formula": "LaFe2Br8", "space_group": "Cm", "property": "relaxed structure and formation energy", "method": {"name": "r²SCAN+U+rVV10 (U = 2.5 eV on Fe)", "program": "dft", "known_error": "On oxides and halides with a U in our tests, it missed measured formation enthalpies by 0.03 eV per atom and volumes by 2% on average. Its competing phases and elements may have used any of our builds. Put on one zero, their energies agreed within 0.13 meV per atom in nine of ten, but about one magnetic run in fifty ended in another state."}, "notes": ["A learned potential took the relaxation's first steps, and DFT finished it. No distortion of lower symmetry was looked for, except any that an order of spins or orbitals brings, so the crystal may be unstable against one.", "The hull is built from a list of measured and predicted phases of these elements, in the same method. Most of those were relaxed by a learned potential and then loosely by DFT, which in a few left the potential's cell as it was.", "The energies of the metals with a U, and of O₂, F₂ and Cl₂, each have a shift that is fitted to measured formation enthalpies.", "A label such as Fe1 counts that element's sites, in the structure's order.", "Our list of phases has no other structure of this formula, so none was compared.", "Its gap is called direct or indirect in the zone of the magnetic cell, which is twice as large as the crystal's primitive cell and folds its bands.", "In our tests on five chlorides and bromides, the gap in r²SCAN with a U was up to 1.5 eV too narrow.", "r²SCAN+U+rVV10 can choose the wrong magnetic order, or give one to a crystal that really has none.", "With a U, an order of the d orbitals can distort a crystal far more than it really does."], "caution": "Some of these results are doubtful; see the notes after them.", "values": {"formation_energy_eV_per_atom": -1.178, "energy_above_hull_meV_per_atom": 126, "band_gap_eV": 1.19, "gap_is_direct": true, "least_direct_gap_eV": 1.19, "density_g_per_cm3": 4.05, "volume_Å3_per_atom": 33.17, "magnetic_order": "antiferromagnetic", "kind_of_order_is_decided_in_this_method": true, "net_moment_μB_per_formula_unit": 0.0, "dimensions_of_bonding": 1, "is_polar": true, "nearest_neighbours_Å": {"Fe–Br": 2.29, "La–Br": 2.87}, "neighbours": {"La": "6 Br at 2.87 to 3.06 Å [LaBr₆ octahedron, angles 75 to 100°]", "Fe1": "4 Br (1 at 2.35, 1 at 2.49 and 2 at 2.52 Å) [FeBr₄ tetrahedron, angles 101 to 116°]", "Fe2": "4 Br (1 at 2.29, 1 at 2.38 and 2 at 2.39 Å) [FeBr₄ tetrahedron, angles 102 to 112°]", "Br1, Br4, Br5 and Br6": "1 Fe at 2.38 to 2.52 Å and 1 La at 2.87 to 3.06 Å", "Br2 and Br3": "1 Fe at 2.29 to 2.35 Å"}, "shortest_distances_of_other_pairs_Å": {"La–Fe": 3.6}, "lowest_mixture_of_other_formulas": [{"formula": "FeBr3", "space_group": "R-3", "share_of_atoms": 0.364, "formation_energy_eV_per_atom": -0.658, "structure_is_from": "the Materials Project"}, {"formula": "LaBr3", "space_group": "P6_3/m", "share_of_atoms": 0.364, "formation_energy_eV_per_atom": -2.301, "structure_is_from": "the Materials Project"}, {"formula": "FeBr2", "space_group": "P-3m1", "share_of_atoms": 0.273, "formation_energy_eV_per_atom": -0.838, "structure_is_from": "the Materials Project"}], "energy_above_that_mixture_meV_per_atom": 126}, "structure": {"cell": {"a": 13.937, "b": 7.876, "c": 6.675, "beta": 95.21}, "sites": [["La", "2a", 0, 0, 0], ["Fe", "2a", 0.184, 0, 0.6555], ["Fe", "2a", 0.8086, 0, 0.3871], ["Br", "2a", 0.171, 0, 0.2811], ["Br", "2a", 0.3449, 0, 0.794], ["Br", "2a", 0.6514, 0, 0.2523], ["Br", "2a", 0.8091, 0, 0.7441], ["Br", "4b", 0.0828, 0.2468, 0.7506], ["Br", "4b", 0.3974, 0.2641, 0.2755]], "relaxed_in": "r²SCAN+U+rVV10 (U = 2.5 eV on Fe)", "before_relaxation": {"source": "a calculated one from the Alexandria database", "space_group": "C2/m", "cell": {"a": 13.681, "b": 9.657, "c": 6.773, "beta": 94.84}, "sites": [["La", "2a", 0, 0, 0], ["Fe", "4i", 0.1898, 0, 0.64], ["Br", "4i", 0.1812, 0, 0.2806], ["Br", "4i", 0.3501, 0, 0.7712], ["Br", "8j", 0.0989, 0.1996, 0.7521]]}}, "notes_on_the_results": {"notes": ["The crystal's relaxation began in space group C2/m with 11 atoms in the primitive cell, and didn't keep that symmetry.", "Through its 6 Br, La shares edges with 2 Fe, and corners with 2 Fe. Through its 4 Br, each Fe shares an edge with 1 La, and a corner with 1 La.", "The strongest bonds, judged by their lengths, form chains, and the shortest contact between those is Br–Br at 3.74 Å.", "The formation energy is relative to double hcp La, Fe's fitted energy and solid Br₂.", "Occupations of the d shells' natural orbitals, out of 1 for each spin, with U = 2.5 eV on Fe: Fe1, majority 1.00 × 3, 0.99 × 2 and minority 0.97, 0.12, 0.10, 0.09, 0.04; Fe2, majority 1.00 × 5 and minority 0.29, 0.27, 0.24, 0.14, 0.11.", "The electrons with a U may settle in several states, and this is the lowest that a search found in this cell. The orbitals with a U have less symmetry than the starting structure, and the atoms were free to follow."]}, "run_times": {"relaxation_and_ground_state": ["The learned potential PET-OMat, first guess at the structure, which DFT may not use (11 atoms): 8 s on 4 vCPUs (Intel Xeon).", "r²SCAN+U+rVV10 single point, 14 runs: from 21 s (11 atoms, 24 k-points, spin-polarised) to 64 s (11 atoms, 30 k-points, spin-polarised) on 4 vCPUs (Intel Xeon), summing to 8.3 min.", "r²SCAN+U+rVV10 single point, 17 runs (spin-polarised, light settings): from 6 s (11 atoms, 48 k-points) to 42 s (22 atoms, 25 k-points) on 16 vCPUs, summing to 5.7 min.", "r²SCAN+U+rVV10 search for the lowest filling of the orbitals, 3 runs (spin-polarised, light settings): from 64 s (22 atoms, 4 k-points) to 7.8 min (11 atoms, 9 k-points) on 4 vCPUs (Intel Xeon), summing to 11 min.", "r²SCAN+U+rVV10 relaxation, 6 runs (spin-polarised): from 6 s (11 atoms, 30 k-points, 2 steps) to 2.5 min (22 atoms, 60 k-points, 7 steps) on 16 vCPUs, summing to 4.9 min.", "r²SCAN+U+rVV10 single point with band energies, 2 runs (22 atoms, 60 k-points, spin-polarised): 23 s (bands at 10 k-points) and 40 s (bands at 43 k-points) on 16 vCPUs (AMD EPYC).", "Together these used 4.4 vCPU-hours."]}}